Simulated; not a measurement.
{"formula": "Pb", "space_group": "P6_3/mmc", "property": "optical response and colour of a metal", "method": {"name": "r²SCAN", "program": "dft", "known_error": "In our tests on 21 metals, its reflectance near 633 nm missed the measured one by 4 percentage points in the median, but by 19 to 28 in copper, TiN and AuAl₂, and in an earlier test by 38 in VN."}, "notes": ["The spectrum is that of independent particles, without local fields or spin–orbit coupling. The free electrons' damping isn't calculated, but taken as 0.1 eV. The transitions between bands are smeared by 0.1 eV, and their lifetimes, which would smooth peaks and dips, are left out.", "A reflectance is a flat surface's at normal incidence, and the colour is that of its mirror reflection in daylight. They and ε are means over polarisations. The film is free-standing and has that mean ε, and the sunlight is AM1.5G. The sphere is far smaller than the wavelength, and a value for a range is a mean over photon energy. The dip is the lowest clear local minimum from 390 to 750 nm, and its place is only rough.", "The lowest plasmon is taken as the first energy at which ε₁ rises through zero with an ε₂ under 2, or under 5 if that zero is sharp. The strongest peak of energy loss can lie far higher. Over 8 eV ε₁ often grazes zero, so the plasmon can be many eV wide, and another zero could have counted. Its energy hasn't been tested against measurement."], "values": {"unscreened_plasma_energy_of_free_electrons_eV": 8.85, "least_unscreened_plasma_energy_over_polarisations_eV": 8.66, "polarisation_of_plasmon_and_onset": "none, as they are those of the mean ε", "lowest_plasmon_eV": 12.8, "interband_onset_eV": null, "reflectance_percent": {"450 nm": 79, "550 nm": 72, "633 nm": 69, "650 nm": 68}, "permittivity_at_633_nm": {"ε1": -13, "ε2": 26}, "dip_in_reflectance": {"wavelength_nm": 690, "reflectance_percent": 67}, "interband_ε2": {"0.5 eV": 49, "0.75 eV": 29, "1 eV": 23, "1.25 eV": 20, "1.5 eV": 19, "2 eV": 25, "3 eV": 9.6, "5 eV": 2.2}, "plasmonic_quality_−ε1/ε2_at_633_nm": 0.5, "colour_CIELAB": {"L*": 88, "a*": -1, "b*": -5, "C*": 6}, "sunlight_absorbed_by_an_opaque_piece_percent": 21, "daylight_through_a_10_nm_film_percent": 13, "width_of_hyperbolic_range_eV": 0.0, "absorption_of_a_small_sphere_in_water_um2_per_um3": {"400 to 700 nm": 8.9, "700 to 1350 nm": 2.9}, "mean_interband_ε2_from_800_to_2500_nm": 25}, "measured": ["Measured on Pb (Fm-3m): plasma energy 7.36 eV (from a Drude fit to permittivity).", "Measured on Pb (Fm-3m): plasma energy 7.36 eV (Drude fit by eye to infrared optical constants)."], "structure": {"cell": {"a": 3.514, "c": 5.785}, "sites": [["Pb", "2c", "1/3", "2/3", 0.25]], "relaxed_in": "r²SCAN", "starting_structure": "a calculated one from the Materials Project"}, "ground_state": {"method": "r²SCAN", "program": "dft", "energy_above_hull_meV_per_atom": 16, "magnetic_order": "none"}, "notes_on_the_results": {"notes": ["The free electrons' plasma energy is 8.85 eV (8.7 across c and 9.2 along c). With the transitions between bands, the lowest plasmon lies at 12.80 eV, where the mean ε₁ rises through zero and ε₂, with the free electrons' part, is 0.42.", "Up to 8 eV, the mean ε₂ of the transitions between bands has a local peak of 29 at 2.2 eV. It is already over 1 at 0.3 eV, the lowest energy that is looked at, so no onset is given. A clear window, in which it stays under 1 just above the plasmon, is looked for only where the plasmon lies under 5 eV.", "At 633 nm, depending on the polarisation, it reflects 66% across c and 74% along c, a contrast of 7 points by the unrounded values.", "Between 0.5 and 5 eV, a small sphere of it in water absorbs with its most prominent peak at 3.28 eV, where its cross-section for each volume is 25 μm² per μm³ and ε is −5.0 + 8.1i for the polarisation that absorbs most. By 5 eV that cross-section has risen further, to 77. The sphere's plasmon needs ε₁ near −3.5 and a small ε₂.", "The remaining notes are on the crystal's structure and ground state.", "The crystal lies 16 meV per atom above another structure of this formula, a measured one (COD 1531228) in space group Fm-3m.", "Spin–orbit coupling takes the ground state's density of states at the Fermi level from 0.52 to 0.64 per eV per atom."]}, "run_times": {"this_property": ["r²SCAN single point with independent-particle optics (2 atoms, 1,152 k-points, 18 empty bands): 7.3 min on 4 vCPUs (AMD EPYC)."]}}